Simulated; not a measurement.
{"formula": "K3InF6", "space_group": "Pn-3", "property": "relaxed structure and formation energy", "method": {"name": "r²SCAN", "program": "dft", "known_error": "On oxides and halides in our tests, it missed measured formation enthalpies by 0.07 eV per atom and volumes by 1% on average. Its competing phases and elements may have used any of our builds. Put on one zero, their energies agreed within 0.13 meV per atom in nine of ten, but about one magnetic run in fifty ended in another state."}, "notes": ["A learned potential took the relaxation's first steps, and DFT finished it. No distortion of lower symmetry was looked for, except any that an order of spins or orbitals brings, so the crystal may be unstable against one.", "The hull is built from a list of measured and predicted phases of these elements, in the same method. Most of those were relaxed by a learned potential and then loosely by DFT, which in a few left the potential's cell as it was.", "A label such as K1 counts that element's sites, in the structure's order.", "The formation energy is relative to bcc K, tetragonal In and F₂ molecules.", "The relaxed crystal is itself among the listed phases, one from the Materials Project.", "The gap of a halide in r²SCAN is typically 25 to 35% too narrow, by our tests."], "caution": "Some of these results are doubtful; see the notes after them.", "structure": {"origin_choice": 2, "cell": {"a": 8.966}, "sites": [["K", "2a", 0.25, 0.25, 0.25], ["K", "4b", 0, 0, 0], ["K", "6d", 0.25, 0.75, 0.75], ["In", "4c", 0.5, 0.5, 0.5], ["F", "24h", 0.0389, 0.5499, 0.7769]], "relaxed_in": "r²SCAN", "before_relaxation": {"source": "a calculated one from the Materials Project", "space_group": "Fd-3", "origin_choice": 2, "cell": {"a": 18.19}, "sites": [["K", "8a", 0.125, 0.125, 0.125], ["K", "8b", 0.625, 0.625, 0.625], ["K", "32e", 0.2447, 0.2447, 0.2447], ["K", "48f", 0.3856, 0.125, 0.125], ["In", "16c", 0, 0, 0], ["In", "16d", 0.5, 0.5, 0.5], ["F", "96g", 0.0098, 0.2619, 0.8647], ["F", "96g", 0.0242, 0.2819, 0.3587]]}}, "values": {"formation_energy_eV_per_atom": -2.977, "energy_above_hull_meV_per_atom": 19, "cohesive_energy_eV_per_atom": 4.0, "band_gap_eV": 6.31, "gap_is_direct": false, "least_direct_gap_eV": 6.4, "density_g_per_cm3": 3.19, "volume_Å3_per_atom": 18.02, "magnetic_order": "none", "dimensions_of_bonding": 3, "is_polar": false, "nearest_neighbours_Å": {"In–F": 2.08, "K–F": 2.55}, "neighbours": {"K1": "12 F at 3.16 Å [KF₁₂ icosahedron]", "K2": "6 F at 2.55 Å [KF₆ octahedron]", "K3": "8 F (4 at 2.62 and 4 at 3.30 Å) [distorted KF₈ cube; 4 more F at 3.74 Å]", "In": "6 F at 2.08 Å [InF₆ octahedron]", "F": "1 In at 2.08 Å and 4 K (2 at 2.55 to 2.62 and 2 at 3.16 to 3.30 Å)"}, "shortest_distances_of_other_pairs_Å": {"K–K": 3.88, "K–In": 3.88}, "lowest_mixture_of_other_formulas": [{"formula": "K2InF5", "space_group": "Pnma", "share_of_atoms": 0.8, "formation_energy_eV_per_atom": -2.983, "structure_is_by_analogy": true}, {"formula": "KF", "space_group": "Fm-3m", "share_of_atoms": 0.2, "formation_energy_eV_per_atom": -2.929, "structure_is_from": "the Materials Project"}], "energy_above_that_mixture_meV_per_atom": -5}, "measured": ["Measured on K3InF6 (Fd-3): volume 17.36 Å³/atom (diffraction)."], "notes_on_the_results": {"notes": ["The crystal's relaxation began in space group Fd-3 with 80 atoms in the primitive cell, and ended within 0.03 Å of the higher symmetry of space group Pn-3.", "The crystal lies 19 meV per atom above another structure of this formula, one from OQMD in space group P2_1/c. That structure has a formation energy of −2.995 eV per atom and 17.6 Å³ per atom, and is listed with 20 atoms in its primitive cell. On its own mesh of k-points, that structure's gap is 6.4 eV in r²SCAN.", "Another structure of this formula, one from the Materials Project in space group Fd-3, is level with the crystal, and has nearly the same volume.", "No moments survive from a start with parallel spins.", "The band gap is indirect, from R to Γ. The least direct gap lies at Γ."]}, "run_times": {"relaxation_and_ground_state": ["The learned potential PET-MAD, first guess at the structure, which DFT may not use (80 atoms): 11 s on 4 vCPUs (Intel Xeon).", "r²SCAN single point, 3 runs: from 7 s (40 atoms, 54 k-points) to 11 s (80 atoms, 2×2×2 k-mesh, spin-polarised) on 16 vCPUs (AMD EPYC), summing to 26 s.", "r²SCAN relaxation, 4 runs: from 6 s (40 atoms, 3×3×3 k-mesh, 2 steps) to 17 s (80 atoms, 2×2×2 k-mesh, 7 steps) on 16 vCPUs (AMD EPYC), summing to 48 s.", "r²SCAN single point with band energies, 2 runs (40 atoms, 3×3×3 k-mesh): 10 s (bands at 17 k-points) and 14 s (bands at 31 k-points) on 16 vCPUs (AMD EPYC).", "Together these used 27 vCPU-minutes."]}}